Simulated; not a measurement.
{"material": "amorphous SiO₂/largely crystalline HfO₂ with an oxide layer of 75% Ga and 25% Sc", "family": "dipole layers between amorphous silica and largely crystalline hafnia", "design": {"dopant": "Sc", "codopant": "Ga", "share": 75}, "added_cations_1e14_per_cm2": {"Ga": 5.44, "Sc": 1.81}, "method": "Learned potentials made this structure. NEP89 quenched the two films, and PET-MAD relaxed them, and then, with every mass set to 25 u, melted the middle of the stack at 5000 K, held it at 3200 K for 4.5 ps, cooled it to 1400 K in 9 ps and then to 100 K, and relaxed it. r²SCAN at 500 eV (PAW, Γ point, dipole correction) then relaxed it for up to 12 steps, towards 0.12 eV/Å. Atoms tagged 0 stayed where the potentials put them, and those tagged 2 moved as one body. The undoped stacks' and crystalline oxides' values were calculated beforehand in the DFT code, with the same PAW files. A threshold shift is the vacuum step of a blank, which is the same stack with a layer of HfO₂, less this stack's.", "check_against_measurements": "This method missed its check: for six elements, differences between mean shifts were 0.32 V off, where 0.25 was allowed and predicting no change gives 0.44. That supports a large change's direction, and not its size. The other quantities are unchecked. No measured shift was compared for Ga. Measured with Sc alone, in other stacks: −0.05 V for a whole film of its oxide, with fixed charge taken out (Adachi et al., ECS Transactions 11(4), 157, 2007).", "limits": "There is no silicon channel, gate metal or fixed charge, and the layer was put at the interface by hand. The potentials have no explicit long-range electrostatics. PET-MAD's energies favour large dipoles more than r²SCAN's do, so it probably exaggerates differences between layers. The slab's free faces can set its gap. The melt's height is fixed by an assumed volume for each oxide, which the added thickness mostly repeats.", "note": "This is one small glass. Its step scatters from glass to glass by 0.6 to 1.2 V, depending on the layer, so only the mean of many is a prediction. A state's shares are as the DFT code divides it among the atoms, and another division would give other shares.", "zero_of_the_shifts": "The blank only adds HfO₂ to HfO₂, which should shift nothing, yet its vacuum step lies 0.26 ± 0.05 V from that of the stack with no layer, for an unknown cause. So the zero of these shifts is unsure by about that much, and those from the blank were mostly more negative than the measured ones.", "threshold_shift_of_all_cells_V": {"mean": 0.043, "standard_error": 0.068, "cells": 127, "mean_from_the_stack_with_no_layer": 0.308}, "r2SCAN": {"vacuum_step_hafnia_less_silica_eV": -1.954, "slab_gap_eV": 3.92, "highest_filled_state_shares": {"O": 0.96, "Si": 0.0, "Hf": 0.03, "Ga": 0.0, "Sc": 0.0}, "lowest_empty_state_shares": {"O": 0.4, "Si": 0.0, "Hf": 0.59, "Ga": 0.01, "Sc": 0.0}, "threshold_shift_V": 0.335, "largest_force_left_eV_per_angstrom": 0.079, "dopants": {"Ga": {"effective_coordination_number": 4.33, "oxygen_bond_angstrom": 1.891, "share_of_its_oxygens_on_Si": 0.39, "share_of_its_oxygens_on_Hf": 0.78}, "Sc": {"effective_coordination_number": 4.6, "oxygen_bond_angstrom": 2.07, "share_of_its_oxygens_on_Si": 0.45, "share_of_its_oxygens_on_Hf": 0.55}}, "Si_O_Si_bridges": 40, "oxygens_on_one_Si": 16, "O_O_bonds": 0}, "structure_from_the_learned_potentials": {"cell_angstrom": [10.5, 10.5, 29.0], "elements": "O O O O O O Si Si O Si Si O Si Si O O O Si O O O O O Si O Si O O O O O O Si O O Si Si Si O Si O O O O Si O O O Si O O Si Si Si O Si O O O Si O Si O O O Si O O O Si O O O Hf O Hf O O Hf O O O O O Hf Hf O O O O O O Hf O Hf O O O O Hf O O O O O O Hf Hf Hf Hf O O Hf O O O Hf Hf O O O Hf O O O Hf Hf Hf O Hf O O O Hf Hf O O Hf O O O O O Hf O Ga Sc O Ga O O Ga O O O Sc Ga Ga O Ga O O O O", "tags": "01001011010111000000111110000110010111011001010100001110001000111111111121122112221212221211211211112221111212112222212221212222212112111211211111111111111111111111", "positions_angstrom": [[6.141, 8.973, 7.539], [0.712, 2.977, 13.004], [9.391, 1.949, 9.299], [10.166, 5.298, 6.493], [0.999, 7.637, 10.009], [6.963, 2.756, 8.652], [8.359, 3.204, 9.408], [1.699, 9.115, 12.524], [1.742, 6.793, 5.721], [4.305, 8.78, 10.771], [8.683, 5.002, 7.099], [8.767, 0.227, 11.362], [10.004, 4.932, 16.631], [5.181, 0.899, 11.985], [5.403, 3.307, 6.694], [3.148, 7.397, 7.898], [1.824, 9.548, 8.222], [3.17, 6.574, 6.493], [3.683, 3.306, 8.672], [4.172, 9.455, 9.289], [5.287, 9.834, 11.505], [9.1, 0.909, 13.846], [8.594, 9.303, 18.926], [3.931, 3.208, 10.334], [4.792, 7.259, 10.504], [0.199, 6.823, 6.244], [8.494, 9.266, 6.815], [4.538, 7.1, 5.765], [6.724, 8.22, 5.244], [4.842, 1.921, 10.723], [3.444, 4.147, 16.108], [7.877, 6.436, 6.878], [0.592, 8.653, 8.809], [2.545, 3.152, 11.24], [10.077, 9.801, 9.293], [9.024, 0.394, 9.794], [0.437, 6.815, 11.288], [6.988, 8.765, 14.769], [7.638, 0.006, 9.054], [8.203, 5.367, 11.278], [6.665, 1.165, 12.619], [3.407, 5.007, 6.745], [8.854, 4.558, 8.673], [1.194, 5.413, 11.634], [5.357, 8.448, 6.182], [8.971, 5.742, 15.619], [4.016, 9.436, 6.524], [2.704, 4.507, 13.569], [8.147, 7.855, 6.033], [7.968, 3.675, 6.414], [6.979, 1.038, 6.706], [7.304, 10.127, 7.527], [3.731, 5.034, 14.685], [5.401, 5.824, 10.124], [7.68, 9.277, 13.399], [4.506, 4.257, 7.661], [0.11, 7.644, 7.646], [5.345, 5.358, 8.574], [6.948, 5.968, 10.492], [3.329, 9.028, 7.973], [9.567, 7.525, 5.265], [6.842, 2.643, 7.042], [8.291, 3.754, 10.931], [6.643, 7.123, 14.948], [3.033, 8.577, 11.761], [8.046, 0.297, 12.814], [4.641, 4.592, 10.869], [2.964, 9.564, 16.751], [6.754, 4.758, 16.558], [1.742, 4.078, 12.339], [0.619, 7.884, 12.51], [1.322, 0.049, 11.892], [10.367, 3.579, 23.754], [3.782, 7.626, 16.796], [8.314, 6.636, 18.157], [10.366, 10.269, 22.229], [5.116, 9.151, 21.941], [6.355, 7.685, 19.796], [5.274, 5.822, 19.559], [5.115, 6.429, 21.742], [5.116, 3.9, 21.932], [6.864, 3.58, 23.752], [8.081, 8.684, 16.043], [8.616, 9.154, 21.936], [5.281, 9.352, 19.438], [6.866, 5.018, 22.222], [10.368, 6.385, 23.694], [10.364, 1.136, 23.706], [1.652, 3.748, 18.503], [1.615, 9.15, 21.937], [7.407, 2.509, 19.191], [9.918, 2.54, 19.864], [1.615, 7.677, 23.326], [3.307, 9.653, 19.982], [7.224, 4.843, 14.517], [8.617, 3.904, 21.94], [5.761, 9.758, 15.099], [1.652, 1.138, 18.062], [9.435, 6.356, 10.945], [4.762, 0.378, 16.451], [5.124, 1.178, 21.745], [8.616, 6.432, 21.739], [3.363, 8.825, 23.756], [3.328, 5.454, 20.096], [0.55, 5.887, 17.375], [5.828, 2.203, 16.464], [5.255, 2.158, 19.786], [1.616, 2.43, 23.33], [8.719, 7.469, 19.789], [5.115, 7.678, 23.329], [10.117, 5.263, 20.088], [0.348, 3.784, 15.769], [10.368, 5.016, 22.223], [3.366, 6.383, 23.698], [1.62, 6.427, 21.74], [10.364, 8.827, 23.753], [3.366, 10.264, 22.228], [1.9, 2.698, 16.682], [6.865, 6.386, 23.697], [6.866, 8.828, 23.754], [8.617, 1.184, 21.745], [1.44, 2.112, 19.776], [1.618, 3.897, 21.936], [1.984, 9.601, 14.084], [3.367, 3.577, 23.753], [3.367, 5.015, 22.223], [8.615, 7.682, 23.324], [5.117, 2.432, 23.327], [3.368, 1.135, 23.697], [8.675, 0.88, 19.553], [1.612, 1.177, 21.748], [5.073, 3.864, 18.739], [3.504, 6.572, 15.122], [6.866, 10.27, 22.23], [1.418, 5.866, 19.199], [8.705, 0.955, 17.44], [7.987, 5.41, 12.851], [8.616, 2.431, 23.331], [2.482, 7.489, 18.325], [4.947, 0.754, 18.459], [6.87, 1.137, 23.705], [3.37, 2.337, 20.205], [6.749, 0.1, 20.174], [1.507, 9.304, 18.866], [0.282, 7.796, 19.578], [5.129, 3.936, 16.909], [7.747, 2.673, 16.892], [3.989, 1.135, 13.032], [7.622, 6.736, 16.542], [0.858, 1.392, 15.256], [8.296, 3.179, 14.943], [9.086, 9.675, 17.164], [5.233, 8.918, 17.508], [4.918, 6.273, 17.684], [7.093, 5.019, 20.147], [2.075, 1.208, 13.253], [1.517, 10.196, 15.774], [8.709, 4.005, 19.553], [5.244, 4.642, 14.276], [9.955, 2.448, 14.389], [9.107, 4.026, 17.68], [0.165, 0.051, 20.018], [3.255, 1.478, 15.814], [0.386, 9.395, 17.038]]}, "structure_after_r2SCAN": {"cell_angstrom": [10.5, 10.5, 29.0], "elements": "O O O O O O Si Si O Si Si O Si Si O O O Si O O O O O Si O Si O O O O O O Si O O Si Si Si O Si O O O O Si O O O Si O O Si Si Si O Si O O O Si O Si O O O Si O O O Si O O O Hf O Hf O O Hf O O O O O Hf Hf O O O O O O Hf O Hf O O O O Hf O O O O O O Hf Hf Hf Hf O O Hf O O O Hf Hf O O O Hf O O O Hf Hf Hf O Hf O O O Hf Hf O O Hf O O O O O Hf O Ga Sc O Ga O O Ga O O O Sc Ga Ga O Ga O O O O", "tags": "01001011010111000000111110000110010111011001010100001110001000111111111121122112221212221211211211112221111212112222212221212222212112111211211111111111111111111111", "positions_angstrom": [[6.141, 8.973, 7.539], [0.756, 3.136, 12.945], [9.391, 1.949, 9.299], [10.166, 5.298, 6.493], [1.069, 7.666, 9.99], [6.963, 2.756, 8.652], [8.361, 3.201, 9.405], [1.711, 9.17, 12.461], [1.742, 6.793, 5.721], [4.34, 8.795, 10.772], [8.683, 5.002, 7.099], [8.787, 0.286, 11.35], [10.128, 5.159, 16.547], [5.206, 0.917, 11.967], [5.403, 3.307, 6.694], [3.148, 7.397, 7.898], [1.824, 9.548, 8.222], [3.17, 6.574, 6.493], [3.683, 3.306, 8.672], [4.172, 9.455, 9.289], [5.333, 9.852, 11.492], [9.153, 1.121, 13.78], [8.722, 9.54, 18.861], [3.983, 3.218, 10.324], [4.828, 7.269, 10.521], [0.199, 6.823, 6.244], [8.494, 9.266, 6.815], [4.538, 7.1, 5.765], [6.724, 8.22, 5.244], [4.876, 1.919, 10.686], [3.538, 4.381, 16.076], [7.877, 6.436, 6.878], [0.592, 8.653, 8.809], [2.615, 3.166, 11.275], [10.077, 9.801, 9.293], [9.029, 0.4, 9.781], [0.489, 6.854, 11.254], [7.063, 8.934, 14.762], [7.638, 0.006, 9.054], [8.26, 5.389, 11.216], [6.678, 1.24, 12.602], [3.407, 5.007, 6.745], [8.854, 4.558, 8.673], [1.33, 5.5, 11.56], [5.357, 8.448, 6.182], [9.074, 5.973, 15.564], [4.016, 9.436, 6.524], [2.799, 4.653, 13.538], [8.147, 7.855, 6.033], [7.968, 3.675, 6.414], [6.979, 1.038, 6.706], [7.304, 10.127, 7.527], [3.821, 5.234, 14.638], [5.436, 5.84, 10.115], [7.789, 9.424, 13.41], [4.506, 4.257, 7.661], [0.11, 7.644, 7.646], [5.345, 5.358, 8.574], [6.992, 5.986, 10.45], [3.329, 9.028, 7.973], [9.567, 7.525, 5.265], [6.842, 2.643, 7.042], [8.302, 3.765, 10.924], [6.737, 7.297, 14.922], [3.07, 8.608, 11.766], [8.096, 0.435, 12.8], [4.688, 4.599, 10.865], [3.077, 9.797, 16.628], [6.876, 4.967, 16.545], [1.841, 4.192, 12.319], [0.635, 7.93, 12.473], [1.336, 0.065, 11.733], [10.49, 3.826, 23.681], [3.903, 7.868, 16.702], [8.452, 6.84, 18.127], [10.488, 10.516, 22.156], [5.238, 9.398, 21.868], [6.467, 7.933, 19.725], [5.404, 6.068, 19.472], [5.237, 6.676, 21.669], [5.239, 4.146, 21.859], [6.986, 3.827, 23.678], [8.131, 8.884, 16.048], [8.738, 9.402, 21.863], [5.392, 9.608, 19.379], [6.988, 5.265, 22.149], [10.49, 6.632, 23.621], [10.486, 1.383, 23.633], [1.764, 3.98, 18.435], [1.737, 9.396, 21.864], [7.54, 2.745, 19.1], [10.036, 2.785, 19.809], [1.737, 7.924, 23.253], [3.417, 9.897, 19.912], [7.328, 5.066, 14.484], [8.739, 4.151, 21.867], [5.817, 9.919, 15.046], [1.749, 1.361, 18.0], [9.518, 6.34, 10.865], [4.876, 0.613, 16.396], [5.246, 1.425, 21.672], [8.738, 6.679, 21.666], [3.485, 9.072, 23.683], [3.458, 5.72, 20.015], [0.681, 6.119, 17.277], [5.946, 2.422, 16.393], [5.359, 2.419, 19.722], [1.738, 2.677, 23.258], [8.848, 7.719, 19.727], [5.237, 7.926, 23.256], [10.252, 5.504, 20.018], [0.458, 4.006, 15.684], [10.49, 5.263, 22.15], [3.488, 6.63, 23.625], [1.742, 6.674, 21.667], [10.486, 9.074, 23.68], [3.488, 10.511, 22.155], [1.998, 2.909, 16.599], [6.987, 6.633, 23.624], [6.988, 9.075, 23.682], [8.739, 1.431, 21.672], [1.559, 2.357, 19.696], [1.74, 4.144, 21.863], [1.936, 9.752, 13.988], [3.489, 3.824, 23.68], [3.489, 5.262, 22.15], [8.737, 7.929, 23.251], [5.24, 2.679, 23.254], [3.49, 1.382, 23.624], [8.799, 1.118, 19.481], [1.734, 1.424, 21.675], [5.197, 4.11, 18.66], [3.595, 6.78, 15.045], [6.988, 10.517, 22.157], [1.545, 6.1, 19.096], [8.84, 1.186, 17.367], [8.085, 5.495, 12.79], [8.738, 2.678, 23.258], [2.607, 7.731, 18.226], [5.056, 1.009, 18.407], [6.992, 1.384, 23.632], [3.488, 2.6, 20.153], [6.883, 0.34, 20.105], [1.618, 9.537, 18.776], [0.41, 8.026, 19.49], [5.239, 4.151, 16.825], [7.858, 2.905, 16.864], [3.981, 1.148, 12.979], [7.707, 6.912, 16.532], [0.972, 1.593, 15.16], [8.4, 3.396, 14.912], [9.192, 9.898, 17.094], [5.325, 9.175, 17.464], [5.064, 6.547, 17.599], [7.215, 5.246, 20.074], [2.049, 1.321, 13.018], [1.605, 10.4, 15.676], [8.844, 4.259, 19.472], [5.342, 4.839, 14.256], [10.031, 2.637, 14.349], [9.25, 4.254, 17.608], [0.282, 0.284, 19.95], [3.376, 1.725, 15.809], [0.49, 9.613, 16.96]]}, "run_times": ["melt and quench of 2 cells with the learned potential PET-MAD, 64 runs (164 atoms): 2,055 to 5,384 s each on 4 vCPUs (AMD EPYC, Intel Xeon).", "r²SCAN relaxation, 128 runs (164 atoms): 103 to 858 s each on 16 vCPUs (AMD EPYC, Intel Xeon).", "HSE06 single point, 4 runs (164 atoms): 388 to 704 s each on 16 vCPUs (AMD EPYC, Intel Xeon)."]}